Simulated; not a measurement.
{"formula": "FeNbSe3", "space_group": "P2_1/m", "property": "magnetic ground state among collinear orders", "method": {"name": "r²SCAN+rVV10", "program": "dft", "known_error": "On metals of V to Ni other than oxides and halides in our tests, it told rightly whether a magnet has a net moment or is an antiferromagnet in 82 of 96, made strong magnets' net moments 14% too large on average, and gave moments to 13 of 22 that have no magnetic order. Its competing phases and elements may have used any of our builds. Put on one zero, their energies agreed within 0.13 meV per atom in nine of ten, but about one magnetic run in fifty ended in another state."}, "notes": ["The moments are spins alone, and a site's is that within a sphere whose radius is about 0.4 of its atom's shortest bond.", "Plain r²SCAN's moments in the antiferromagnetic metals that we tested were about right where the measured ones are large, but 1 to 2 μB too high where those are about 2 μB or less. Plain r²SCAN also gives moments, small or large, to many metals that have no magnetic order."], "caution": "Some of these results are doubtful; see the notes after them.", "structure": {"cell": {"a": 6.983, "b": 3.519, "c": 9.914, "beta": 115.68}, "sites": [["Fe", "2e", 0.042, 0.25, 0.4057], ["Nb", "2e", 0.9627, 0.25, 0.8142], ["Se", "2e", 0.22, 0.25, 0.6778], ["Se", "2e", 0.3219, 0.25, 0.3345], ["Se", "2e", 0.7746, 0.25, 0.9981]], "relaxed_in": "r²SCAN+rVV10", "starting_structure": "a calculated one, made by putting other elements into a structure from the Materials Project or the Crystallography Open Database and relaxing it with the learned potential PET-OMat"}, "values": {"magnetic_order": "antiferromagnetic", "kind_of_order_is_decided_in_this_method": true, "net_moment_μB_per_formula_unit": 0.0, "site_moments_μB": {"Fe": [2.81, -2.81], "Nb": [0.46, -0.46]}, "list_of_orders": [{"order": "the ground state's order (spins opposed in all of the Fe–Fe pairs at 2.88 Å, all at 5.87 Å and none at 8.08 Å)", "energy_meV_per_magnetic_atom": -120}, {"order": "spins opposed in all of the Fe–Fe pairs at 2.88 Å, none at 5.87 Å and none at 8.08 Å", "energy_meV_per_magnetic_atom": -118}, {"order": "spins opposed in all of the Fe–Fe pairs at 2.88 Å, all at 5.87 Å and all at 8.08 Å", "energy_meV_per_magnetic_atom": -117}, {"order": "spins opposed in all of the Fe–Fe pairs at 2.88 Å, none at 5.87 Å and all at 8.08 Å", "energy_meV_per_magnetic_atom": -113}, {"order": "parallel spins on Fe with Nb opposed (0.4 μB on Nb)", "energy_meV_per_magnetic_atom": 0}]}, "ground_state": {"method": "r²SCAN+rVV10", "program": "dft", "energy_above_hull_meV_per_atom": 35}, "notes_on_the_results": {"notes": ["By their coarse meshes of k-points, the list's energies can be several meV off.", "Spins are opposed in all of the Fe–Fe pairs at 2.81 Å and in none at 3.52 Å. The spins form (001) layers 1.7 to 7.2 Å apart, two up and two down.", "This is the lowest state found from 19 collinear starts. The list's distances and energies, per Fe, are from rougher runs with fewer k-points, on the structure relaxed from parallel spins. With the two compared states relaxed and with the full k-points, this state lies 156 meV per Fe below the state whose large Fe spins are parallel. The list leaves out further states, from −100 up.", "The ground state's bands, in r²SCAN+rVV10, touch or overlap only slightly, and that functional can close a real gap."]}}